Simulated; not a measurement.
{"formula": "RbAsBrF3", "space_group": "P-1", "property": "Bader charges", "method": {"name": "r²SCAN, with Bader's analysis of the density", "program": "our DFT code", "known_error": "In our tests on over 100 crystals, our DFT code's and VASP's mean charges of an element differed by 0.01 e in the median, and by about 0.3 e at most, in perchlorates, where our DFT code's match a calculation with all the electrons."}, "notes": ["A Bader charge is not an oxidation state: in a salt it's usually smaller, and in an alloy it also counts how the atoms share the space.", "Our own script averages the atoms' charges, and gives any maximum of the density on a bond between two like atoms of a non-metal or metalloid to those atoms.", "The remaining notes are on the crystal's structure and ground state.", "The gap of a halide in r²SCAN is typically 25 to 35% too narrow, by our tests."], "structure": {"cell": {"a": 4.689, "b": 7.766, "c": 8.598, "alpha": 113.04, "beta": 99.37, "gamma": 105.99}, "sites": [["Rb", "2i", 0.0085, 0.3333, 0.1745], ["As", "2i", 0.3368, 0.1593, 0.7154], ["Br", "2i", 0.4644, 0.7775, 0.5835], ["F", "2i", 0.2562, 0.7415, 0.1873], ["F", "2i", 0.2902, 0.1349, 0.9101], ["F", "2i", 0.3498, 0.4122, 0.8085]], "relaxed_in": "r²SCAN", "starting_structure": "a calculated one from the Open Quantum Materials Database"}, "values": {"mean_charges_e": {"Rb": 0.91, "As": 1.94, "Br": -0.68, "F": -0.72}, "mean_basin_volumes_Å3": {"Rb": 27.0, "As": 15.7, "Br": 41.0, "F": 15.9}}, "ground_state": {"method": "r²SCAN", "program": "our DFT code", "energy_above_hull_meV_per_atom": 0, "magnetic_order": "none"}, "run_times": {"this_property": ["Our DFT code, r²SCAN single point with Bader charges (12 atoms, 160 k-points): 10 s on 16 vCPUs (Intel Xeon)."]}}